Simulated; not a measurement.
{"title": "Sn (second layer) + Si (top layer) → Sn (top layer) + Si (second layer), on H-covered Si(001)-2×1, strained by +1.5% in its plane", "sort": "direct exchange between the top two layers", "process": "epitaxy on Si from the vapour, or its doping, pretreatment or contamination", "equation": "Sn (second layer) + Si (top layer) → Sn (top layer) + Si (second layer)", "surface": "H-covered Si(001)-2×1, strained by +1.5% in its plane: rows of dimers, eight to a cell. Each dangling bond bears H.", "series": [{"series": "direct exchange between the top two layers, as the dopant changes (crystal: Si; face: (001)-2×1; cover: H; strain: strained by +1.5% in its plane)", "what_changes": "the dopant", "here": "Sn"}, {"series": "direct exchange between the top two layers, as the strain changes (dopant: Sn; crystal: Si; face: (001)-2×1; cover: H)", "what_changes": "the strain", "here": "strained by +1.5% in its plane"}, {"series": "direct exchange between the top two layers, as the cover changes (dopant: Sn; crystal: Si; face: (001)-2×1; strain: strained by +1.5% in its plane)", "what_changes": "the cover", "here": "H"}], "method": {"slab": "The slab has 7 atomic layers, and was built, before its strain, at the bulk's r²SCAN+rVV10 lattice constants. Its lowest two layers are held, as is the underside's ending of H. The top's reconstruction and cover were chosen, and weren't tested against others. For this record DFT relaxed all but the 64 held atoms of the slab's 160 (SnSi₁₁₁H₄₈), in a periodic cell of 15.61 by 15.61 Å at 90° (2.44 nm²) that is 22.5 Å high.", "dft": "Plane-wave PAW DFT in our DFT code, with a cutoff of 510 eV (around which the plane waves fade out), the single k-point (0.25, 0.25), Gaussian smearing of 0.02 eV and a dipole correction. Structures were converged on r²SCAN+rVV10's own forces, to 0.03 eV/Å unless a doubt says otherwise, by our optimiser, in which a learned potential only chooses the next point. Each energy is then a single point with a search for lower electronic states, magnetic ones included. The values in HSE06-D3(BJ), rev-vdW-DF2 and RPBE are such single points on r²SCAN+rVV10's structures, and not those methods' own minima or saddles. RPBE has no dispersion term, so can put a state that dispersion binds, as it does a large adsorbed molecule, far too high.", "search": "Paths were searched with the potential PET-MAD (PET-MAD-S 1.6, learned from r²SCAN without spin), with D3(BJ) added. It relaxed 32 chains of images to 2 given ends, and found 32 paths, repeats included. 3 of the lowest paths were then tried in DFT. The record gives one that runs downhill from the gas if there is one, and otherwise the lowest, preferring those without side reactions. Each saddle has a negative curvature in DFT, and was followed down on both sides. A lower path, or another reaction altogether, may exist.", "clusters": "A value “on a cluster” is the slab's in HSE06-D3(BJ), plus the named method's less HSE06-D3(BJ)'s on H30Si25Sn, which is cut from each structure around the reacting atoms, with H on its 24 cut bonds. A gas is its own cluster. Those runs are our DFT code's, all-electron and scalar-relativistic, with the functionals in x2c-TZVPPall with added diffuse functions, and with no counterpoise correction. Whatever the cluster leaves out, such as most of a molecule's binding by dispersion, stays the hybrid's. As a test of the cut, the change from r²SCAN+rVV10 to HSE06-D3(BJ) in the barrier differs by 0.01 eV between cluster and slab, or 0% of that value.", "zero_point_terms": "They are harmonic, from the vibrations of 10 atoms at and around the reacting bonds, with all the others held. Each is for r²SCAN+rVV10's own states, and needn't suit a method whose value is between others.", "warnings": "The optimiser's points go through the program's interface for dynamics, which can warn of a trajectory's energy whenever the search jumps to an unrelated structure. A real change of electronic state at a given structure shows against its single point, and is then listed as a doubt."}, "known_errors": ["This sort of step hasn't been checked against measurements. Where 17 of our saddles' energies from the gas were set against experiments, mostly for small molecules on silicon and metals, r²SCAN+rVV10 was off by 0.38 eV on average (70% of their mean size), and too low in 16. On the same structures the error was 0.30 eV (55%) in rev-vdW-DF2, 0.28 eV (51%) in RPBE.", "In 94 random steps of this kind, a second search with two to four times the tries found a path more than 0.1 eV lower, or one with no barrier, in 6, where barriers averaged 1.0 eV. Six slower ones hadn't ended, and neither search can find a mechanism that wasn't among its routes.", "On our structures, mostly of non-metals, VASP's single points repeated 133 of r²SCAN+rVV10's barriers to 0.008 eV on average (1% of their mean size), and 159 reaction energies to 0.012 eV (1%). A finer k-mesh moved such values by under 0.01 eV on average (under 1%), and by 0.17 eV at most.", "Energies are electronic ones, extrapolated to no smearing, with no zero-point, thermal or entropy terms and no spin–orbit coupling. They hold for this slab and coverage, and the slab's size wasn't varied for this case."], "reacting_bonds": {"site_and_mechanism": "the two bonded atoms swap places directly, with no adatom or vacancy to help"}, "outcome": "4 saddles were found on the path.", "values": [{"quantity": "barrier", "definition": "The energy of saddle 3 less that of the surface before the step. It's the path's largest rise from a minimum to a later saddle.", "eV": {"r²SCAN+rVV10": 2.99, "HSE06-D3(BJ)": 2.95, "rev-vdW-DF2": 2.5, "RPBE": 2.47, "ωB97M-V on a cluster": 3.21}, "agreement": "The slab's 3 methods with dispersion span 0.49 eV, or 16% of r²SCAN+rVV10's value.", "zero_point_term_to_add_eV": {"r²SCAN+rVV10": -0.09}}, {"quantity": "reverse barrier", "definition": "The energy of saddle 3 less that of the path's end. It's the largest such rise on the way back from the path's end.", "eV": {"r²SCAN+rVV10": 2.88, "HSE06-D3(BJ)": 2.84, "rev-vdW-DF2": 2.42, "RPBE": 2.42, "ωB97M-V on a cluster": 3.05}, "agreement": "The slab's 3 methods with dispersion span 0.46 eV, or 16% of r²SCAN+rVV10's value.", "zero_point_term_to_add_eV": {"r²SCAN+rVV10": -0.06}}, {"quantity": "reaction energy", "definition": "The energy of the path's end less that of the surface before the step. It's negative where the step releases energy. The product is the minimum in which this path ends, and may not be the lowest.", "eV": {"r²SCAN+rVV10": 0.11, "HSE06-D3(BJ)": 0.11, "rev-vdW-DF2": 0.08, "RPBE": 0.05, "ωB97M-V on a cluster": 0.15}, "agreement": "The slab's 3 methods with dispersion agree on the sign, and span 0.03 eV, or 27% of r²SCAN+rVV10's value. RPBE, without dispersion, has the same sign as r²SCAN+rVV10.", "zero_point_term_to_add_eV": {"r²SCAN+rVV10": -0.03}}], "rate_constants": {"about": "log₁₀ of rates in s⁻¹ over one saddle at one site, by harmonic transition-state theory. Each takes its method's energies, and r²SCAN+rVV10's quantum vibrations of the atoms that the zero-point terms cover, with those under 50 cm⁻¹ raised to that. The spread is that of the methods with dispersion. It isn't the whole error, since tunnelling, other paths, anharmonic motion and the other atoms' entropy are left out. None is given where a barrier is too low for the theory, or from a molecule that the method binds by under 3kT. They haven't been checked against measurements, and aren't rates of growth or etching.", "tables": [{"of": "From the surface before the step over saddle 3.", "rates": [{"celsius": 400, "log10_per_second": {"r²SCAN+rVV10": -7.7, "HSE06-D3(BJ)": -7.4, "rev-vdW-DF2": -4.1, "RPBE": -3.8, "ωB97M-V on a cluster": -9.3}, "spread_in_decades": 5.2}, {"celsius": 600, "log10_per_second": {"r²SCAN+rVV10": -2.6, "HSE06-D3(BJ)": -2.4, "rev-vdW-DF2": 0.2, "RPBE": 0.3, "ωB97M-V on a cluster": -3.9}, "spread_in_decades": 4.1}, {"celsius": 800, "log10_per_second": {"r²SCAN+rVV10": 0.6, "HSE06-D3(BJ)": 0.8, "rev-vdW-DF2": 2.8, "RPBE": 3.0, "ωB97M-V on a cluster": -0.5}, "spread_in_decades": 3.3}, {"celsius": 1000, "log10_per_second": {"r²SCAN+rVV10": 2.7, "HSE06-D3(BJ)": 2.9, "rev-vdW-DF2": 4.7, "RPBE": 4.8, "ωB97M-V on a cluster": 1.9}, "spread_in_decades": 2.8}]}, {"of": "Backwards from the path's end over saddle 3.", "rates": [{"celsius": 400, "log10_per_second": {"r²SCAN+rVV10": -7.2, "HSE06-D3(BJ)": -6.9, "rev-vdW-DF2": -3.8, "RPBE": -3.8, "ωB97M-V on a cluster": -8.5}, "spread_in_decades": 4.7}, {"celsius": 600, "log10_per_second": {"r²SCAN+rVV10": -2.3, "HSE06-D3(BJ)": -2.0, "rev-vdW-DF2": 0.3, "RPBE": 0.4, "ωB97M-V on a cluster": -3.3}, "spread_in_decades": 3.6}, {"celsius": 800, "log10_per_second": {"r²SCAN+rVV10": 0.8, "HSE06-D3(BJ)": 1.0, "rev-vdW-DF2": 2.9, "RPBE": 2.9, "ωB97M-V on a cluster": 0.0}, "spread_in_decades": 2.9}, {"celsius": 1000, "log10_per_second": {"r²SCAN+rVV10": 2.9, "HSE06-D3(BJ)": 3.1, "rev-vdW-DF2": 4.7, "RPBE": 4.7, "ωB97M-V on a cluster": 2.2}, "spread_in_decades": 2.5}]}]}, "notes": ["HSE06-D3(BJ)'s values, and those on a cluster that build on them, are less sure, since the program warned of saddle 3 (dispersion reference change)."], "states": {"about": "All of these are r²SCAN+rVV10's, unless a key names another method. An atom's number is its place in the cell, and a bonded neighbour is any atom within about 1.3 times the sum of the covalent radii, which at a saddle can be a mere contact. Energies count from the surface before the step, with any arriving gas far away. An imaginary wavenumber is from DFT's curvature along a direction that the optimiser's model gave, so its size is a lower limit. Stiff vibrations are the harmonic ones above 1300 cm⁻¹, of the atoms around the reacting bonds alone. Bader's charges are left out where their basins were doubtful, and on a slab with covalent bonds between like atoms, where their signs can mislead. Löwdin's are on another scale, and are too positive by the electrons that their orbitals miss, as their mean shows. A slab's gap and edges are those of the whole thin slab at its k-points, surface states and underside included, so they aren't the material's own. Those points omit Γ, so they can overstate even the slab's gap, and serve only to compare states. The dipole is the whole cell's, and is positive where its positive end is on top.", "in_order": [{"state": "the surface before the step", "is": "a minimum", "energy_eV": 0.0, "stiff_vibrations_per_cm": [2153, 2161, 2163], "bonded_neighbours_Å": {"Si11": "H159 1.49, Si27 2.36, Si12 2.41, Sn23 2.57", "Sn23": "Si11 2.57, Si7 2.57, Si38 2.58, Si39 2.59"}, "loewdin_charges_e": {"Si11": 0.11, "Sn23": 0.15, "mean of all atoms": 0.04}, "gap_eV": {"r²SCAN+rVV10": 1.84, "HSE06-D3(BJ)": 2.29}, "band_edges_from_the_vacuum_eV": {"r²SCAN+rVV10": {"highest_filled": -5.4, "lowest_empty": -3.57}, "HSE06-D3(BJ)": {"highest_filled": -5.65, "lowest_empty": -3.36}}, "dipole_e_Å": 0.19}, {"state": "the path's start", "is": "a minimum", "energy_eV": 0.0}, {"state": "saddle 1", "is": "a saddle", "energy_eV": 2.49, "imaginary_wavenumber_per_cm": 208, "stiff_vibrations_per_cm": [2037, 2126, 2161], "bonded_neighbours_Å": {"Si11": "H159 1.51, Si12 2.36, Si27 2.37, Si39 2.62, Sn23 2.84", "Sn23": "Si38 2.64, Si7 2.66, Si11 2.84"}, "loewdin_charges_e": {"Si11": 0.08, "Sn23": 0.16, "mean of all atoms": 0.04}, "gap_eV": {"r²SCAN+rVV10": 1.0, "HSE06-D3(BJ)": 1.38}, "dipole_e_Å": 0.16, "other_bonds_since_the_reactants": "Si11–Si39 formed, and Sn23–Si39 parted"}, {"state": "intermediate 1", "is": "a minimum", "energy_eV": 2.25, "other_bonds_since_the_reactants": "Si11–Si39 and Sn23–H159 formed, and Si11–Sn23 and Sn23–Si39 parted"}, {"state": "saddle 2", "is": "a saddle", "energy_eV": 2.69, "imaginary_wavenumber_per_cm": 442, "stiff_vibrations_per_cm": [1886, 2116, 2155], "bonded_neighbours_Å": {"Si11": "H159 1.55, Si27 2.41, Si39 2.44, Si12 2.55, Sn23 2.68", "Sn23": "Si11 2.68, Si7 2.69, Si38 2.72"}, "loewdin_charges_e": {"Si11": 0.07, "Sn23": 0.07, "mean of all atoms": 0.04}, "gap_eV": {"r²SCAN+rVV10": 1.19, "HSE06-D3(BJ)": 1.55}, "dipole_e_Å": 0.17, "other_bonds_since_the_reactants": "Si11–Si39 formed, and Sn23–Si39 parted"}, {"state": "intermediate 2", "is": "a minimum", "energy_eV": 1.91, "other_bonds_since_the_reactants": "Si11–Si38, Si11–Si39 and Si12–H159 formed, and Si11–Si12, Si11–H159, Sn23–Si38 and Sn23–Si39 parted"}, {"state": "saddle 3", "is": "a saddle", "energy_eV": 2.99, "imaginary_wavenumber_per_cm": 239, "stiff_vibrations_per_cm": [1799, 2096, 2166], "bonded_neighbours_Å": {"Si11": "Si38 2.37, Si39 2.38, Si7 2.88, Sn23 2.52", "Sn23": "Si11 2.52, Si7 2.86"}, "loewdin_charges_e": {"Si11": 0.06, "Sn23": 0.42, "mean of all atoms": 0.04}, "gap_eV": {"r²SCAN+rVV10": 0.41, "HSE06-D3(BJ)": 0.74}, "dipole_e_Å": 0.33, "other_bonds_since_the_reactants": "Si7–Si11, Si11–Si38, Si11–Si39 and Si12–H159 formed, and Si11–Si12, Si11–Si27, Si11–H159, Sn23–Si38 and Sn23–Si39 parted"}, {"state": "intermediate 3", "is": "a minimum", "energy_eV": 0.55, "other_bonds_since_the_reactants": "Si7–Si11, Si11–Si38, Si11–Si39, Si12–H159, Sn23–Si27 and Sn23–H159 formed, and Si7–Sn23, Si11–Si12, Si11–Si27, Si11–H159, Sn23–Si38 and Sn23–Si39 parted"}, {"state": "saddle 4", "is": "a saddle", "energy_eV": 1.26, "imaginary_wavenumber_per_cm": 666, "stiff_vibrations_per_cm": [1705, 2137, 2154], "bonded_neighbours_Å": {"Si11": "Si39 2.35, Si7 2.35, Si38 2.40, Sn23 2.59", "Sn23": "H159 1.76, Si11 2.59, Si27 2.59, Si12 2.97"}, "loewdin_charges_e": {"Si11": -0.01, "Sn23": 0.12, "mean of all atoms": 0.04}, "gap_eV": {"r²SCAN+rVV10": 1.73, "HSE06-D3(BJ)": 2.09}, "dipole_e_Å": 0.17, "other_bonds_since_the_reactants": "Si7–Si11, Si11–Si38, Si11–Si39, Si12–Sn23, Sn23–Si27 and Sn23–H159 formed, and Si7–Sn23, Si11–Si12, Si11–Si27, Si11–H159, Sn23–Si38 and Sn23–Si39 parted"}, {"state": "the path's end", "is": "a minimum", "energy_eV": 0.11, "stiff_vibrations_per_cm": [1863, 2154, 2159], "bonded_neighbours_Å": {"Si11": "Si7 2.35, Si39 2.36, Si38 2.39, Sn23 2.58", "Sn23": "H159 1.72, Si11 2.58, Si27 2.58, Si12 2.63"}, "loewdin_charges_e": {"Si11": -0.03, "Sn23": 0.28, "mean of all atoms": 0.04}, "gap_eV": {"r²SCAN+rVV10": 1.84, "HSE06-D3(BJ)": 2.29}, "dipole_e_Å": 0.18, "other_bonds_since_the_reactants": "Si7–Si11, Si11–Si38, Si11–Si39, Si12–Sn23, Sn23–Si27 and Sn23–H159 formed, and Si7–Sn23, Si11–Si12, Si11–Si27, Si11–H159, Sn23–Si38 and Sn23–Si39 parted"}]}, "structures": {"about": "Positions in Å of the reacting groups and the atoms that hold them, with the vacuum along +z. The slab is periodic in its plane, so two bonded atoms may be printed a cell apart. The minima and saddles are r²SCAN+rVV10's.", "the path's start": "Si7 8.64 3.71 15.06; Si11 8.64 7.99 15.05; Si12 11.04 7.84 14.91; Sn23 7.83 5.85 13.88; Si27 7.95 9.79 13.70; Si38 5.71 5.85 12.42; Si39 9.80 5.85 12.20; H159 8.19 8.12 16.47", "saddle 1": "Si7 8.61 3.66 15.06; Si11 8.93 7.65 14.38; Si12 11.25 7.85 14.80; Sn23 6.91 5.69 14.77; Si27 7.99 9.69 13.64; Si38 5.78 5.78 12.38; Si39 9.74 6.06 12.46; H159 8.60 7.19 15.78", "saddle 2": "Si7 8.57 3.67 15.09; Si11 8.68 7.36 14.05; Si12 11.09 7.78 14.76; Sn23 6.81 5.71 15.03; Si27 7.98 9.62 13.57; Si38 5.80 5.79 12.51; Si39 9.84 6.08 12.33; H159 9.32 7.06 15.42", "saddle 3": "Si7 8.75 3.77 15.12; Si11 7.81 6.04 13.62; Si12 11.48 7.73 14.95; Sn23 8.23 6.42 16.07; Si27 7.86 9.56 13.79; Si38 5.78 5.87 12.40; Si39 9.75 5.88 12.26; H159 10.09 7.58 15.60", "saddle 4": "Si7 8.55 3.84 14.89; Si11 7.92 5.74 13.67; Si12 11.06 7.80 14.91; Sn23 8.10 7.80 15.24; Si27 7.92 9.86 13.67; Si38 5.85 5.83 12.46; Si39 9.75 5.85 12.21; H159 9.46 7.80 16.36", "the path's end": "Si7 8.55 3.84 14.88; Si11 7.89 5.76 13.68; Si12 11.15 7.80 14.94; Sn23 8.52 7.80 15.12; Si27 7.89 9.85 13.68; Si38 5.84 5.84 12.46; Si39 9.75 5.86 12.22; H159 7.91 7.80 16.73"}, "run_times": ["r²SCAN+rVV10 relaxation in our DFT code, with the learned potential PET-MAD choosing the steps, 4 runs (160 atoms): 82 to 91 s each on 16 vCPUs (AMD EPYC).", "r²SCAN+rVV10 single point in our DFT code, with a search for lower electronic states, 13 runs (160 atoms): 89 to 257 s each on 16 vCPUs (AMD EPYC, Intel Xeon).", "search for the step's paths with the learned potential PET-MAD and D3(BJ) (160 atoms): 8,676 s on 16 vCPUs (AMD EPYC).", "r²SCAN+rVV10 search for saddles and their ends in our DFT code, with the learned potential PET-MAD choosing the steps (160 atoms): 5,911 s on 16 vCPUs (Intel Xeon).", "rev-vdW-DF2 single point in our DFT code, with a search for lower electronic states (160 atoms): 98 s on 16 vCPUs (AMD EPYC).", "RPBE single point in our DFT code, with a search for lower electronic states (160 atoms): 60 s on 16 vCPUs (AMD EPYC).", "HSE06-D3(BJ) single point in our DFT code, with a search for lower electronic states (160 atoms): 20 s on one H200.", "rev-vdW-DF2 single points on 5 structures in our DFT code, with a search for lower electronic states (160 atoms): 563 s on 16 vCPUs (AMD EPYC).", "RPBE single points on 5 structures in our DFT code, with a search for lower electronic states (160 atoms): 577 s on 16 vCPUs (Intel Xeon).", "HSE06-D3(BJ) single points on 5 structures in our DFT code, with a search for lower electronic states (160 atoms): 122 s on one H200.", "r²SCAN+rVV10 force constants by finite differences in our DFT code, 6 runs (160 atoms): 712 to 1,214 s each on 16 vCPUs (AMD EPYC, Intel Xeon).", "single points of a molecule or a capped cluster in HSE06-D3(BJ), ωB97M-V, r²SCAN+rVV10, in a triple-zeta basis, in our DFT code, 6 runs (56 atoms): 130 to 361 s each on 16 vCPUs (AMD EPYC, Intel Xeon)."]}